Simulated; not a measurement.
{"formula": "LaAgTeS", "space_group": "R-3m", "property": "surface energy and band edges", "of": {"face": "(0 0 0 1)", "termination": "Ag, with Te at 1.02 Å beneath it as cut"}, "method": {"name": "r²SCAN+rVV10 on a slab, with HSE06 for the band edges that are marked so", "program": "dft", "known_error": "In our tests on ten faces, ionisation energies were on average 0.4 eV off in HSE06 and 0.8 in r²SCAN, and up to 1.1 and 1.7 too low (MgO), and seven faces' affinities 0.3 and 0.4 eV off on average, and up to 0.9 and 1.2; the surface energy is untested."}, "notes": ["The band edges are the crystal's own, and leave out the face's states in the gap.", "The cut breaks 10.6 Ag–Te (2.85 Å) bonds per nm², besides 15.8 Ag–Ag (3.27 Å) contacts, for the two new faces together.", "The slab is bare and stoichiometric. A learned potential (PET-OMat) chose its cut and starting positions, from which r²SCAN+rVV10 relaxed it, with its middle held. A reconstruction may have been missed.", "The remaining notes are on the crystal's structure and ground state.", "r²SCAN+rVV10 puts Cu's and Ag's filled d levels too high, so such a compound's gap is typically 0.6 to 1.1 eV too narrow, and can close.", "With spin–orbit coupling a gap in r²SCAN+rVV10 is usually too narrow, so it needn't be nearer the real one than the gap without."], "values": {"surface_energy_J_per_m2": 0.38, "ionisation_energy_eV": 5.45, "electron_affinity_eV": 3.55, "ionisation_energy_hse06_eV": 5.64, "electron_affinity_hse06_eV": 3.22, "gap_at_face_eV": 1.57, "filled_surface_states_above_valence_top_eV": 0.34, "tensile_surface_stress_averaged_over_directions_N_per_m": -1.0, "outer_atoms_move_out_from_slab_middle_A": {"Ag": -0.71}}, "structure": {"cell": {"a": 4.676, "c": 35.118}, "sites": [["Ag", "6c", 0, 0, 0.1928], ["La", "6c", 0, 0, 0.3861], ["Te", "6c", 0, 0, 0.1115], ["S", "6c", 0, 0, 0.3034]], "relaxed_in": "r²SCAN+rVV10", "starting_structure": "a calculated one from the Alexandria database", "slab": {"atoms": 16, "thickness_A": 23.4, "surface_cell": {"a": 4.68, "b": 4.68, "gamma": 120.0}}}, "ground_state": {"method": "r²SCAN+rVV10", "program": "dft", "energy_above_hull_meV_per_atom": 14, "magnetic_order": "none"}, "notes_on_the_results": {"notes": ["The values leave out spin–orbit coupling, which takes the crystal's gap from 1.91 to 1.71 eV, and can move both band edges."]}, "run_times": {"this_property": ["The learned potential PET-OMat, first guess at the structure, which DFT may not use (8 atoms): 12 s on 4 vCPUs (AMD EPYC).", "The learned potential PET-OMat, screening and relaxations of candidate slabs, 3 runs (at most 128 atoms): from 54 s (1 face) to 2.9 min (13 faces) on 16 vCPUs (AMD EPYC), summing to 4.7 min.", "r²SCAN+rVV10 relaxation in a fixed cell (8 atoms, 16 k-points, cell with vacuum, 5 steps): 38 s on 4 vCPUs (Intel Xeon).", "r²SCAN+rVV10 relaxation in a fixed cell, 7 runs (cell with vacuum): from 13 s (16 atoms, 16 k-points, 5 steps) to 93 s (48 atoms, 8 k-points, 8 steps) on 16 vCPUs (AMD EPYC), summing to 6.3 min.", "r²SCAN+rVV10 single point, 9 runs: from 4 s (8 atoms, 9 k-points, cell with vacuum) to 44 s (8 atoms, 80 k-points) on 4 vCPUs, summing to 2.8 min.", "r²SCAN+rVV10 single point, 6 runs (10 k-points, cell with vacuum): from 15 s (24 atoms) to 41 s (48 atoms) on 16 vCPUs (AMD EPYC), summing to 2.7 min.", "r²SCAN+rVV10 single point with band energies, 4 runs (cell with vacuum): from 10 s (16 atoms, 25 k-points, bands at 12 k-points) to 99 s (48 atoms, 10 k-points, bands at 18 k-points) on 16 vCPUs (AMD EPYC), summing to 4.2 min.", "r²SCAN+rVV10 single point with band energies (8 atoms, 49 k-points, bands at 1 k-point): 18 s on 4 vCPUs (Intel Xeon).", "HSE06 single point with band energies (8 atoms, 49 k-points, bands at 2 k-points): 24 s on 16 vCPUs (AMD EPYC).", "HSE06 single point, 4 runs (cell with vacuum): from 13 s (8 atoms, 9 k-points) to 58 s (32 atoms, 3 k-points) on 16 vCPUs (AMD EPYC), summing to 2.7 min.", "Together these used 5.9 vCPU-hours.", "These runs were for 4 cuts of its faces together."]}}